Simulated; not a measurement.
{"formula": "PdGa2Br4Cl4", "space_group": "C2/m", "property": "relaxed structure and formation energy", "method": {"name": "r²SCAN+rVV10", "program": "dft", "known_error": "On crystals of molecules or chains in our tests, it missed measured formation enthalpies by 0.07 eV per atom and volumes by 3% on average. Its competing phases and elements may have used any of our builds. Put on one zero, their energies agreed within 0.13 meV per atom in nine of ten, but about one magnetic run in fifty ended in another state."}, "notes": ["A learned potential took the relaxation's first steps, and DFT finished it. No distortion of lower symmetry was looked for, except any that an order of spins or orbitals brings, so the crystal may be unstable against one.", "The hull is built from a list of measured and predicted phases of these elements, in the same method. Most of those were relaxed by a learned potential and then loosely by DFT, which in a few left the potential's cell as it was.", "In our tests the cohesive energies of 22 transition metals missed by 0.4 eV per atom on average, and a compound carries its elements' errors in proportion.", "The cohesive energy is relative to free atoms, and not to free molecules.", "A label such as Cl1 counts that element's sites, in the structure's order.", "Our list of phases has no other structure of this formula, so none was compared."], "caution": "Some of these results are doubtful; see the notes after them.", "values": {"formation_energy_eV_per_atom": -0.992, "energy_above_hull_meV_per_atom": 1, "cohesive_energy_eV_per_atom": 2.96, "band_gap_eV": 1.67, "gap_is_direct": false, "least_direct_gap_eV": 1.68, "density_g_per_cm3": 3.77, "volume_Å3_per_atom": 28.36, "magnetic_order": "none", "dimensions_of_bonding": 0, "is_polar": false, "nearest_neighbours_Å": {"Ga–Cl": 2.13, "Ga–Br": 2.41, "Pd–Br": 2.46}, "neighbours": {"Pd": "4 Br at 2.46 Å and 2 Cl at 3.25 Å [PdBr₄ square]", "Ga": "2 Cl at 2.13 and 2.15 Å (114° apart) and 2 Br at 2.41 Å [GaCl₂Br₂ tetrahedron, angles 92 to 114°]", "Br": "1 Ga at 2.41 Å and 1 Pd at 2.46 Å (Ga–Br–Pd 89°)", "Cl1": "1 Ga at 2.15 Å and 1 Pd at 3.25 Å (Ga–Cl–Pd 160°)", "Cl2": "1 Ga at 2.13 Å"}, "shortest_distances_of_other_pairs_Å": {"Pd–Ga": 3.41}, "lowest_mixture_of_other_formulas": [{"formula": "GaCl3", "space_group": "P2_1/c", "share_of_atoms": 0.485, "formation_energy_eV_per_atom": -1.366, "structure_is_by_analogy": true}, {"formula": "PdBr2", "space_group": "P2_1/c", "share_of_atoms": 0.273, "formation_energy_eV_per_atom": -0.4, "structure_is_by_analogy": true}, {"formula": "GaBr3", "space_group": "P2_1/c", "share_of_atoms": 0.242, "formation_energy_eV_per_atom": -0.912, "structure_is_from": "the Materials Project"}], "energy_above_that_mixture_meV_per_atom": 1}, "structure": {"cell": {"a": 12.263, "b": 7.412, "c": 6.871, "beta": 92.68}, "sites": [["Pd", "2a", 0, 0, 0], ["Ga", "4i", 0.211, 0, 0.3405], ["Br", "8j", 0.1178, 0.2326, 0.1537], ["Cl", "4i", 0.1601, 0, 0.6356], ["Cl", "4i", 0.3833, 0, 0.3162]], "relaxed_in": "r²SCAN+rVV10", "before_relaxation": {"source": "a calculated one from the Open Quantum Materials Database", "space_group": "C2/m", "cell": {"a": 12.635, "b": 8.441, "c": 7.274, "beta": 95.18}, "sites": [["Pd", "2a", 0, 0, 0], ["Ga", "4i", 0.2134, 0, 0.3361], ["Br", "8j", 0.1161, 0.2047, 0.1531], ["Cl", "4i", 0.1718, 0, 0.6168], ["Cl", "4i", 0.3794, 0, 0.2977]]}}, "notes_on_the_results": {"notes": ["Through its 4 Br and 2 Cl, Pd shares edges with 2 Ga, and corners with 2 Ga. Through its 2 Br and 2 Cl, Ga shares an edge with 1 Pd, and a corner with 1 Pd.", "The strongest bonds, judged by their lengths, form separate PdGa₂Br₄Cl₄ groups, and the shortest contact between those is Pd–Cl at 3.25 Å.", "The formation energy is relative to fcc Pd (ferromagnetic in r²SCAN+rVV10, unlike the real metal; the moments lower that metal by about 10 meV per Pd atom), α-Ga, solid Br₂ and Cl₂ molecules.", "The GaCl₃ in the mixture lies 5 meV per atom below a measured form, which is in space group C2/m (COD 8103997).", "No moments survive from a start with parallel spins.", "The band gap is indirect, from the zone-boundary point k = (0.5, 0.5, −0.5) to the zone-boundary point k = (0.5, 0.5, 0). The least direct gap lies at the zone-boundary point k = (0.5, 0.5, 0). Here k is in the reciprocal axes of the conventional cell.", "In our tests on crystals of molecules, so narrow a gap in r²SCAN+rVV10 was typically 25 to 40% narrower than HSE06's."]}, "run_times": {"relaxation_and_ground_state": ["The learned potential PET-MAD, first guess at the structure, which DFT may not use (11 atoms): 7 s on 4 vCPUs (AMD EPYC).", "r²SCAN+rVV10 single point (11 atoms, 30 k-points, spin-polarised): 18 s on 4 vCPUs (Intel Xeon).", "r²SCAN+rVV10 relaxation, 2 runs (11 atoms): 13 s (30 k-points, 8 steps) and 16 s (135 k-points, 2 steps) on 16 vCPUs (Intel Xeon).", "r²SCAN+rVV10 single point with band energies, 2 runs (11 atoms, 30 k-points): 9 s (bands at 76 k-points) and 12 s (bands at 67 k-points) on 16 vCPUs (Intel Xeon).", "Together these used 15 vCPU-minutes."]}}